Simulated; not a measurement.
{"material": "Ba₀.₅Pb₀.₅TiO₃/La₀.₅Bi₀.₅Al₀.₇₅In₀.₂₅O₃ on DyScO₃(001)", "family": "junctions of perovskite oxides", "design": {"substrate": "DyScO3", "face": "001", "first": "Ba0.5Pb0.5TiO3", "second": "La0.5Bi0.5Al0.75In0.25O3"}, "junction": "Ba₀.₅Pb₀.₅TiO₃/La₀.₅Bi₀.₅Al₀.₇₅In₀.₂₅O₃ on DyScO₃(001)", "structure": "perovskite", "substrate": "DyScO₃", "face": "(001)", "method": {"program": "dft", "version": "0.2.0 for most permittivities and relaxations of superlattices", "settings": "PAW at 520 eV. Each layer is relaxed in r²SCAN as a strained bulk crystal. Its band edges are those of a dielectric-dependent hybrid, which is PBE0 with its share of exact exchange set once to the inverse of the layer's electronic permittivity in r²SCAN. r²SCAN adds the shifts from a finer k-mesh and from spin–orbit coupling. The potentials at the atoms of an r²SCAN superlattice line up the two layers, whose middles are held while the interfaces relax, and the barriers are the mean of its two interfaces'."}, "check_against_measurements": {"summary": "The barrier for holes was compared with five measured junctions (Schafranek et al., 2011; Treske et al., 2015; Baniecki et al., 2017; Kim et al., 2019; Hoffmann et al., 2026), which are too few for a verdict. Two of the five are photoemission values that their authors think 0.3 and 0.4 eV too small, and two more junctions were left out since laboratories disagree. Its mean error was 0.58 eV in a value, more than the measured values' mean size of 0.34 eV, and 0.43 eV in a change between two junctions, which beats predicting no change (0.73 eV) only through one of the five. Two barriers calculated as 1.1 eV were measured as 0.16 and 0.30 eV, and one calculated as −0.54 eV as 0.15 eV. HSE06, which hadn't been chosen beforehand, did better on the same five, with 0.37 eV in a value and 0.16 eV in a change. The barrier for electrons did worse than predicting no change, with a mean error of 1.2 eV on six junctions, whose values were derived from valence offsets and gaps, or from tunnelling fits that their authors call underestimates (Kim et al., 2017 and 2019; Cho et al., 2021). Alloys and the gaps are unchecked.", "properties": {"barrier for holes": {"bar": "missed, with too few cases, an error in a change of 0.43 eV, against a bar of 0.35 and 0.73 for predicting no change, and an error in a value of 0.58 eV, against a bar of 0.17", "least_change_taken_as_resolved": "0.75 eV"}}, "failed": {"barrier for electrons": "an error in a change of 0.83 eV, against a bar of 0.13 and 0.27 for predicting no change"}}, "warnings": "An alloy is one small ordered cell, the interfaces are undoped, and the atoms don't vibrate. Whether a layer could be grown, or would relax its strain, separate or take another structure, is untested. Each bulk layer keeps a centre of inversion, so a ferroelectric is calculated unpolarised. The superlattice's free planes can polarise. In five junctions with a titanate, barring their moves in the plane changed the r²SCAN line-up by up to 0.05 eV. Relaxed in the DFT code's r²SCAN, eleven alloys' lattice constants lay from 0.1% below to 0.8% above the interpolated ones, so an alloy's strains can be out by that much. Two B cations in equal amounts are in rock-salt order, whose gap may be far from a random alloy's. The layers share an AO plane at one interface and a BO₂ plane at the other, and the barriers are the mean of the two. Those planes leave no charge even where the cations' valences differ, so any electron gas is left out.", "definitions": "The barrier for electrons is the second layer's conduction edge less the first's, and that for holes is the first's valence edge less the second's. Of the four methods, the last is the result, and the only one that the check against measurements speaks of. The substrate only sets the lattice in the plane. Strain is positive under tension, against a lattice that in an alloy is interpolated linearly between calculated ones.", "barriers_from_the_first_layer_into_the_second_eV": {"r²SCAN": {"electrons": 2.094, "holes": -0.192}, "HSE06": {"electrons": 1.848, "holes": -0.02}, "dielectric-dependent hybrid": {"electrons": 2.046, "holes": 0.167}, "that hybrid with spin–orbit coupling": {"electrons": 1.446, "holes": 0.195}}, "calculated_alignment": "straddling (type I)", "layers": [{"material": "Ba₀.₅Pb₀.₅TiO₃", "is_an_ordered_model_of_an_alloy": true, "strains_along_the_cell_vectors_in_the_plane_percent": [-0.7, -0.7], "principal_strains_in_the_plane_percent": [-0.7, -0.7], "strain_along_the_growth_percent": 0.57, "mean_bonds_A": {"Ti–O": 1.977}, "mean_B_O_B_angles_degrees": {"in the plane": 179.4, "across the plane": 180.0}, "electronic_permittivity_r2scan": 6.73, "share_of_exact_exchange": 0.149, "orbitals_of_the_edges_r2scan": {"valence": {"O 2p": 0.744, "Pb 6s": 0.255}, "conduction": {"Ti 3d": 0.999}}, "gap_eV": {"r²SCAN": 1.811, "HSE06": 2.61, "dielectric-dependent hybrid": 2.558, "that hybrid with spin–orbit coupling": 2.521}, "structure_before_relaxing_A": {"symbols": ["O", "O", "O", "O", "O", "O", "O", "O", "O", "O", "O", "O", "Ti", "Ti", "Ti", "Ti", "Ba", "Pb", "Ba", "Pb"], "cell": [[5.567, 0.0, 0.0], [0.0, 5.567, 0.0], [0.0, 0.0, 7.962282]], "positions": [[1.252575, 1.530925, -0.199034], [4.036075, 1.252575, 0.199034], [1.530925, 4.314425, -0.199034], [4.314425, 4.036075, 0.199034], [0.278382, 0.0, 1.99057], [2.505118, 2.7835, 1.99057], [1.252575, 1.530925, 4.180175], [4.036075, 1.252575, 3.782107], [1.530925, 4.314425, 4.180175], [4.314425, 4.036075, 3.782107], [-0.278382, 0.0, 5.971711], [3.061882, 2.7835, 5.971711], [0.0, 0.0, 0.0], [2.7835, 2.7835, 0.0], [0.0, 0.0, 3.981141], [2.7835, 2.7835, 3.981141], [2.7835, 0.0, 1.99057], [0.0, 2.7835, 1.99057], [2.7835, 0.0, 5.971711], [0.0, 2.7835, 5.971711]]}, "structure_after_relaxing_A": {"symbols": ["O", "O", "O", "O", "O", "O", "O", "O", "O", "O", "O", "O", "Ti", "Ti", "Ti", "Ti", "Ba", "Pb", "Ba", "Pb"], "cell": [[5.567, 0.0, 0.0], [0.0, 5.567, 0.0], [0.0, 0.0, 7.974102]], "positions": [[1.384466, 1.399039, 7.974023], [4.182568, 1.399061, 0.000162], [1.384432, 4.167939, 7.97394], [4.182534, 4.167961, 7.9e-05], [0.000183, -9.1e-05, 1.993526], [2.783188, 2.783581, 1.993526], [1.384466, 1.399039, 3.98713], [4.182568, 1.399061, 3.986889], [1.384432, 4.167939, 3.987213], [4.182534, 4.167961, 3.986972], [5.566817, 9.1e-05, 5.980577], [2.783812, 2.783419, 5.980577], [0.0, 0.0, 0.0], [2.7835, 2.7835, 0.0], [0.0, 0.0, 3.987051], [2.7835, 2.7835, 3.987051], [2.783563, 2.3e-05, 1.993526], [0.000244, 2.783577, 1.993526], [2.783437, -2.3e-05, 5.980577], [-0.000244, 2.783423, 5.980577]]}}, {"material": "La₀.₅Bi₀.₅Al₀.₇₅In₀.₂₅O₃", "is_an_ordered_model_of_an_alloy": true, "strains_along_the_cell_vectors_in_the_plane_percent": [1.75, 1.75], "principal_strains_in_the_plane_percent": [1.75, 1.75], "strain_along_the_growth_percent": -0.53, "mean_bonds_A": {"In–O": 2.14, "Al–O": 1.946}, "mean_B_O_B_angles_degrees": {"in the plane": 158.4, "across the plane": 155.9}, "electronic_permittivity_r2scan": 5.02, "share_of_exact_exchange": 0.199, "orbitals_of_the_edges_r2scan": {"valence": {"O 2p": 0.847, "Al 3p": 0.006, "Bi 6s": 0.117, "Bi 6p": 0.014}, "conduction": {"O 2s": 0.091, "O 2p": 0.175, "In 5p": 0.046, "Al 3s": 0.007, "La 5d": 0.145, "La 4f": 0.027, "Bi 6p": 0.5}}, "gap_eV": {"r²SCAN": 3.712, "HSE06": 4.438, "dielectric-dependent hybrid": 4.77, "that hybrid with spin–orbit coupling": 4.162}, "structure_before_relaxing_A": {"symbols": ["O", "O", "O", "O", "O", "O", "O", "O", "O", "O", "O", "O", "In", "Al", "Al", "Al", "La", "Bi", "La", "Bi"], "cell": [[5.567, 0.0, 0.0], [0.0, 5.567, 0.0], [0.0, 0.0, 7.656669]], "positions": [[1.252575, 1.530925, -0.191421], [4.036075, 1.252575, 0.191421], [1.530925, 4.314425, -0.191421], [4.314425, 4.036075, 0.191421], [0.278344, 0.0, 1.914167], [2.505156, 2.7835, 1.914167], [1.530925, 1.252575, 4.019755], [4.314425, 1.530925, 3.636914], [1.252575, 4.036075, 4.019755], [4.036075, 4.314425, 3.636914], [-0.278344, 0.0, 5.742502], [3.061844, 2.7835, 5.742502], [0.0, 0.0, 0.0], [2.7835, 2.7835, 0.0], [0.0, 0.0, 3.828335], [2.7835, 2.7835, 3.828335], [2.7835, 0.0, 1.914167], [0.0, 2.7835, 1.914167], [2.7835, 0.0, 5.742502], [0.0, 2.7835, 5.742502]]}, "structure_after_relaxing_A": {"symbols": ["O", "O", "O", "O", "O", "O", "O", "O", "O", "O", "O", "O", "In", "Al", "Al", "Al", "La", "Bi", "La", "Bi"], "cell": [[5.567, 0.0, 0.0], [0.0, 5.567, 0.0], [-0.009578, -0.236534, 7.696371]], "positions": [[1.205816, 1.51247, 7.373737], [3.768957, 1.155462, 0.205842], [1.788465, 4.175004, 7.490529], [4.351607, 3.817996, 0.322634], [0.346704, -0.313256, 2.06582], [2.397386, 2.791586, 1.954089], [1.411372, 1.244216, 4.067074], [4.1788, 1.303735, 3.559581], [1.378622, 4.026731, 4.13679], [4.146051, 4.08625, 3.629297], [5.210719, 0.076722, 5.630551], [3.160036, 2.53888, 5.742282], [0.0, -0.0, -0.0], [2.7835, 2.7835, 0.0], [-0.004789, -0.118267, 3.848185], [2.778711, 2.665233, 3.848185], [2.803465, -0.120313, 1.969214], [0.011963, 2.931918, 2.041181], [2.753957, -0.116221, 5.727157], [-0.02154, 2.398548, 5.65519]]}}], "superlattice": {"thicknesses_A": {"Ba₀.₅Pb₀.₅TiO₃": 21.9, "La₀.₅Bi₀.₅Al₀.₇₅In₀.₂₅O₃": 25.0}, "atoms_held": [1, 3, 6, 8, 11, 14, 17, 20, 23, 26, 29, 31, 34, 36, 39, 42, 45, 48, 51, 53, 56, 59, 63, 66, 70, 73, 76, 79, 82, 85, 89, 92, 95, 98, 102, 105, 108, 111, 115, 118], "structure_before_relaxing_A": {"symbols": ["O", "O", "O", "O", "O", "O", "O", "O", "O", "O", "O", "O", "O", "O", "O", "O", "O", "O", "O", "O", "O", "O", "O", "O", "O", "O", "O", "O", "O", "O", "O", "O", "O", "Ti", "Ti", "Ti", "Ti", "Ti", "Ti", "Ti", "Ti", "Ti", "Ti", "Ti", "Ba", "Ba", "Ba", "Pb", "Pb", "Pb", "Ba", "Ba", "Pb", "Pb", "Pb", "O", "O", "O", "O", "O", "O", "O", "O", "O", "O", "O", "O", "O", "O", "O", "O", "O", "O", "O", "O", "O", "O", "O", "O", "O", "O", "O", "O", "O", "O", "O", "O", "O", "O", "O", "O", "O", "O", "O", "In", "In", "In", "Al", "Al", "Al", "Al", "Al", "Al", "Al", "Al", "Al", "Al", "La", "La", "La", "Bi", "Bi", "Bi", "La", "La", "La", "La", "Bi", "Bi", "Bi"], "cell": [[5.567, 0.0, 0.0], [0.0, 5.567, 0.0], [-0.031128, -0.768736, 46.941986]], "positions": [[1.353338, 0.630303, 46.941907], [1.384466, 1.399039, 7.974023], [1.384466, 1.399039, 15.948125], [4.182568, 1.399061, 7.974264], [4.182568, 1.399061, 15.948366], [1.353304, 3.399203, 46.941824], [1.384432, 4.167939, 7.97394], [1.384432, 4.167939, 15.948042], [4.182534, 4.167961, 7.974181], [4.182534, 4.167961, 15.948283], [0.000183, -9.1e-05, 1.993526], [0.000183, -9.1e-05, 9.967628], [0.000183, -9.1e-05, 17.94173], [2.783188, 2.783581, 1.993526], [2.783188, 2.783581, 9.967628], [2.783188, 2.783581, 17.94173], [1.384466, 1.399039, 3.98713], [1.384466, 1.399039, 11.961232], [1.384466, 1.399039, 19.935334], [4.182568, 1.399061, 3.986889], [4.182568, 1.399061, 11.960991], [4.182568, 1.399061, 19.935093], [1.384432, 4.167939, 3.987213], [1.384432, 4.167939, 11.961315], [1.384432, 4.167939, 19.935417], [4.182534, 4.167961, 3.986972], [4.182534, 4.167961, 11.961074], [4.182534, 4.167961, 19.935176], [-0.000183, 9.1e-05, 5.980577], [-0.000183, 9.1e-05, 13.954679], [2.783812, 2.783419, 5.980577], [2.783812, 2.783419, 13.954679], [2.783812, 2.783419, 21.928781], [-0.0, 0.0, -0.0], [-0.0, 0.0, 7.974102], [-0.0, 0.0, 15.948204], [2.7835, 2.7835, 7.974102], [2.7835, 2.7835, 15.948204], [-0.0, 0.0, 3.987051], [-0.0, 0.0, 11.961153], [-0.0, 0.0, 19.935255], [2.7835, 2.7835, 3.987051], [2.7835, 2.7835, 11.961153], [2.7835, 2.7835, 19.935255], [2.783563, 2.3e-05, 1.993526], [2.783563, 2.3e-05, 9.967628], [2.783563, 2.3e-05, 17.94173], [0.000244, 2.783577, 1.993526], [0.000244, 2.783577, 9.967628], [0.000244, 2.783577, 17.94173], [2.783437, -2.3e-05, 5.980577], [2.783437, -2.3e-05, 13.954679], [-0.000244, 2.783423, 5.980577], [-0.000244, 2.783423, 13.954679], [-0.000244, 2.783423, 21.928781], [1.212999, 1.68987, 23.530239], [1.203421, 1.453336, 31.22661], [1.193843, 1.216803, 38.922981], [3.766562, 1.096328, 24.058715], [3.756984, 0.859794, 31.755086], [3.747406, 0.62326, 39.451457], [3.768957, 1.155462, 0.205842], [1.795648, 4.352404, 23.647031], [1.78607, 4.115871, 31.343402], [1.776492, 3.879337, 39.039773], [4.349212, 3.758862, 24.175507], [4.339634, 3.522328, 31.871878], [4.330056, 3.285794, 39.568249], [4.351607, 3.817996, 0.322634], [0.344309, -0.372389, 25.918693], [0.334731, 4.958077, 33.615064], [0.325153, 4.721543, 41.311435], [2.394991, 2.732452, 25.806962], [2.385413, 2.495918, 33.503333], [2.375835, 2.259384, 41.199704], [1.408977, 1.185082, 27.919947], [1.399399, 0.948549, 35.616318], [1.389821, 0.712015, 43.312689], [4.176405, 1.244602, 27.412454], [4.166827, 1.008068, 35.108825], [4.157249, 0.771534, 42.805196], [1.376227, 3.967598, 27.989663], [1.366649, 3.731064, 35.686034], [1.357071, 3.49453, 43.382405], [4.143656, 4.027116, 27.48217], [4.134078, 3.790582, 35.178541], [4.1245, 3.554048, 42.874912], [5.217902, 0.254123, 21.787053], [5.208324, 0.017589, 29.483424], [5.198746, -0.218945, 37.179795], [5.189168, -0.45548, 44.876166], [3.157641, 2.479747, 29.595155], [3.148063, 2.243213, 37.291526], [3.138485, 2.006678, 44.987897], [-0.002395, -0.059133, 23.852873], [-0.011973, -0.295667, 31.549244], [-0.021551, -0.532201, 39.245615], [2.781105, 2.724367, 23.852873], [2.771527, 2.487833, 31.549244], [2.761949, 2.251299, 39.245615], [2.7835, 2.7835, 0.0], [-0.007184, -0.177401, 27.701058], [-0.016762, -0.413935, 35.397429], [-0.02634, -0.650469, 43.0938], [2.776316, 2.6061, 27.701058], [2.766738, 2.369566, 35.397429], [2.75716, 2.133032, 43.0938], [2.80107, -0.179447, 25.822087], [2.791492, -0.415981, 33.518458], [2.781914, -0.652515, 41.214829], [0.009568, 2.872785, 25.894054], [-1e-05, 2.636251, 33.590425], [-0.009588, 2.399717, 41.286796], [2.76114, 0.06118, 21.883659], [2.751562, -0.175354, 29.58003], [2.741984, -0.411888, 37.276401], [2.732406, -0.648422, 44.972772], [5.543065, 2.339414, 29.508063], [5.533487, 2.10288, 37.204434], [5.523909, 1.866346, 44.900805]]}, "structure_after_relaxing_A": {"symbols": ["O", "O", "O", "O", "O", "O", "O", "O", "O", "O", "O", "O", "O", "O", "O", "O", "O", "O", "O", "O", "O", "O", "O", "O", "O", "O", "O", "O", "O", "O", "O", "O", "O", "Ti", "Ti", "Ti", "Ti", "Ti", "Ti", "Ti", "Ti", "Ti", "Ti", "Ti", "Ba", "Ba", "Ba", "Pb", "Pb", "Pb", "Ba", "Ba", "Pb", "Pb", "Pb", "O", "O", "O", "O", "O", "O", "O", "O", "O", "O", "O", "O", "O", "O", "O", "O", "O", "O", "O", "O", "O", "O", "O", "O", "O", "O", "O", "O", "O", "O", "O", "O", "O", "O", "O", "O", "O", "O", "O", "In", "In", "In", "Al", "Al", "Al", "Al", "Al", "Al", "Al", "Al", "Al", "Al", "La", "La", "La", "Bi", "Bi", "Bi", "La", "La", "La", "La", "Bi", "Bi", "Bi"], "cell": [[5.567, 0.0, 0.0], [0.0, 5.567, 0.0], [-0.031128, -0.768736, 46.941986]], "positions": [[1.451612, 0.638407, 46.73284], [1.384466, 1.399039, 7.974023], [1.323952, 1.391083, 15.945507], [4.182568, 1.399061, 7.974264], [4.13261, 1.389234, 15.965924], [1.393519, 3.449981, 46.778724], [1.384432, 4.167939, 7.97394], [1.324534, 4.1579, 15.920712], [4.182534, 4.167961, 7.974181], [4.133203, 4.163649, 15.950183], [0.035485, 0.101508, 1.925482], [0.000183, -9.1e-05, 9.967628], [0.021274, -0.058209, 17.941175], [2.806867, 2.814912, 1.93306], [2.783188, 2.783581, 9.967628], [2.631378, 2.800094, 17.923861], [1.437918, 1.430984, 3.964602], [1.384466, 1.399039, 11.961232], [1.426694, 1.30235, 20.016233], [4.246123, 1.456311, 3.919026], [4.182568, 1.399061, 11.960991], [4.165719, 1.43108, 19.824106], [1.426274, 4.225774, 3.960717], [1.384432, 4.167939, 11.961315], [1.328782, 4.15827, 20.057287], [4.215564, 4.23245, 3.936201], [4.182534, 4.167961, 11.961074], [4.031072, 4.253403, 19.973589], [-0.016865, 0.049094, 5.951802], [-0.000183, 9.1e-05, 13.954679], [2.87643, 2.792259, 5.970613], [2.783812, 2.783419, 13.954679], [2.86687, 2.623854, 21.917594], [0.018168, -0.095826, 0.017867], [0.0, 0.0, 7.974102], [0.061518, -0.002205, 15.933106], [2.7835, 2.7835, 7.974102], [2.871427, 2.784963, 15.962726], [-0.052808, -0.039312, 3.995899], [0.0, 0.0, 11.961153], [0.060895, -0.013104, 19.909239], [2.67168, 2.782268, 3.886086], [2.7835, 2.7835, 11.961153], [2.897071, 2.763953, 20.006039], [2.764088, 0.020365, 1.937733], [2.783563, 2.3e-05, 9.967628], [2.815986, -0.001053, 17.934369], [-0.181038, 2.644218, 1.941838], [0.000244, 2.783577, 9.967628], [0.182619, 2.798265, 17.902805], [2.754331, 0.000863, 5.966512], [2.783437, -2.3e-05, 13.954679], [-0.156713, 2.727214, 5.958936], [-0.000244, 2.783423, 13.954679], [0.089033, 2.758091, 22.017695], [1.151875, 1.724062, 23.890113], [1.203421, 1.453336, 31.22661], [1.206351, 1.200043, 38.907832], [3.727717, 1.076231, 24.017475], [3.756984, 0.859794, 31.755086], [3.747605, 0.60345, 39.462365], [4.244575, 1.56618, -0.037692], [1.787666, 4.347929, 23.642921], [1.78607, 4.115871, 31.343402], [1.788538, 3.874772, 39.081793], [4.343475, 3.7407, 24.117871], [4.339634, 3.522328, 31.871878], [4.338555, 3.264926, 39.58319], [4.146034, 4.28154, -0.026397], [0.319922, -0.409914, 25.93853], [0.334731, 4.958077, 33.615064], [0.284678, 4.710357, 41.329867], [2.444216, 2.813259, 25.856328], [2.385413, 2.495918, 33.503333], [2.405003, 2.197778, 41.221667], [1.432323, 1.179597, 27.879002], [1.399399, 0.948549, 35.616318], [1.504997, 0.569397, 43.275476], [4.200177, 1.283382, 27.411444], [4.166827, 1.008068, 35.108825], [4.244018, 0.788936, 43.012929], [1.339674, 3.953895, 28.013347], [1.366649, 3.731064, 35.686034], [1.319516, 3.428653, 43.345618], [4.074196, 4.106855, 27.579326], [4.134078, 3.790582, 35.178541], [4.097512, 3.569064, 42.917413], [5.335338, 0.084955, 21.809461], [5.224782, 0.049927, 29.493907], [5.198746, -0.218945, 37.179795], [5.324181, -0.562598, 44.976821], [3.152321, 2.467576, 29.610116], [3.148063, 2.243213, 37.291526], [3.023282, 2.102004, 44.986081], [-0.013313, -0.043697, 23.896396], [-0.011973, -0.295667, 31.549244], [-0.02027, -0.540268, 39.252243], [2.771625, 2.712965, 23.94113], [2.771527, 2.487833, 31.549244], [2.766706, 2.236174, 39.257387], [2.743498, 2.798363, -0.048675], [-0.029864, -0.201876, 27.719981], [-0.016762, -0.413935, 35.397429], [0.026075, -0.682288, 43.14304], [2.814839, 2.640514, 27.739258], [2.766738, 2.369566, 35.397429], [2.670766, 2.085525, 43.107112], [2.790731, -0.15628, 25.873987], [2.791492, -0.415981, 33.518458], [2.77336, -0.65484, 41.236268], [0.123916, 2.826114, 25.875314], [-1e-05, 2.636251, 33.590425], [-0.035426, 2.42187, 41.349216], [2.826211, 0.018041, 21.891062], [2.754723, -0.169142, 29.584288], [2.741984, -0.411888, 37.276401], [2.707369, -0.796543, 44.983133], [5.551592, 2.342602, 29.509887], [5.533487, 2.10288, 37.204434], [5.274701, 1.731962, 45.035506]]}}, "run_times": ["r²SCAN relaxation of a strained layer in the DFT code, 4 runs (20 atoms): 54 to 113 s each on 16 vCPUs (AMD EPYC, Intel Xeon).", "r²SCAN bands and permittivity of a strained layer in the DFT code, 2 runs (20 atoms): 78 to 194 s each on 16 vCPUs (AMD EPYC, Intel Xeon).", "r²SCAN, HSE06, dielectric-dependent hybrid and spin–orbit levels of a strained layer in the DFT code, 2 runs (20 atoms): 199 to 217 s each on 16 vCPUs (AMD EPYC, Intel Xeon).", "r²SCAN relaxation of the superlattice (120 atoms): 645 s on 16 vCPUs (Intel Xeon)."]}